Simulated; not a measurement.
{"formula": "Sc4CuZn2Ga", "space_group": "R-3m", "property": "orbital make-up of the electronic states", "method": {"name": "r²SCAN, with Löwdin's projections of the states", "program": "our DFT code", "known_error": "In our tests on 61 crystals, our DFT code and VASP agreed within 0.05 eV on a centre and 1 point on a share nine times in ten, but another choice of orbitals often changes a share by 10 to 60% of itself, and typically moves a centre by 0.1 eV, or by 0.3 for an early metal's d and 0.7 for a metal's p."}, "notes": ["Our DFT code projects the states on free atoms' orbitals, made orthogonal by Löwdin's method, and our own script averages over energy, so counts and shares are approximate.", "A shell's centre is the mean energy of the middle 80% of its filled states, over all its element's atoms, and its marks are the means around their 10% and 90% points. Its count includes its share of the bonds, so a formally empty shell has one too.", "In our tests against measurement (in arXiv:1505.05245 and arXiv:2007.11150), r²SCAN put the d states of Zn and Cd 1.6 to 3.2 eV too high.", "Energies are from the Fermi level, and states are counted down to −12 eV, or −17 for Sc 3d, Zn 3d, Ga 4s and Ga 4p. A shell may have gaps between its marks, so its centre is a mean and needn't be a level. Weight in a distant band can pull a mark far out, and the centre too.", "Densities of states are of both spins, and are converged to about 5%, except beside narrow peaks and in dips. Those at the Fermi level are averaged over about 0.1 eV, so beside a steep edge they take in its tail.", "The rest of the states lies in shells that aren't named, such as most elements' outer s, or in no orbital, as between the atoms. Most metals' empty p shells aren't projected on, so their neighbours' counts and shares take in part of that weight.", "The d shell of Sc is wide enough to take in part of the neighbours' states, so its weight in the filled states and at the Fermi level can be too high."], "values": {"filled_shells": {"Sc 3d": {"electrons_per_atom": 2.0, "centre_eV": -1.73, "lower_mark_eV": -4.7, "upper_mark_eV": -0.2}, "Cu 3d": {"electrons_per_atom": 9.7, "centre_eV": -3.23, "lower_mark_eV": -3.5, "upper_mark_eV": -2.8}, "Zn 3d": {"electrons_per_atom": 9.9, "centre_eV": -7.36, "lower_mark_eV": -7.4, "upper_mark_eV": -7.3}, "Ga 4s": {"electrons_per_atom": 1.3, "centre_eV": -6.61, "lower_mark_eV": -8.1, "upper_mark_eV": -4.0}, "Ga 4p": {"electrons_per_atom": 3.0, "centre_eV": -2.32, "lower_mark_eV": -5.3, "upper_mark_eV": -0.8}}, "states_at_the_fermi_level_per_eV_per_atom": 0.66, "mean_states_per_eV_per_atom_in_ranges_from_the_fermi_level": {"−1.5 to 0 eV": 0.58, "−0.3 to 0 eV": 0.63, "0 to 0.3 eV": 0.73, "0 to 1.5 eV": 0.84}, "shares_at_the_fermi_level_percent": {"Sc 3d": 74, "Ga 4p": 4, "Cu 3d": 3, "Zn 3d": 1, "the rest": 18}, "states_at_the_fermi_level_per_eV_per_atom_of_its_element": {"Sc 3d": 0.98, "Cu 3d": 0.16, "Zn 3d": 0.016, "Ga 4s": 0.009, "Ga 4p": 0.23}}, "structure": {"cell": {"a": 4.682, "c": 22.934}, "sites": [["Sc", "6c", 0, 0, 0.1227], ["Sc", "6c", 0, 0, 0.373], ["Cu", "3a", 0, 0, 0], ["Zn", "6c", 0, 0, 0.2504], ["Ga", "3b", 0, 0, 0.5]], "relaxed_in": "r²SCAN", "starting_structure": "a calculated one from the Alexandria database"}, "ground_state": {"method": "r²SCAN", "program": "our DFT code", "energy_above_hull_meV_per_atom": 11, "magnetic_order": "none"}, "notes_on_the_results": {"notes": ["Within 1.5 eV of the Fermi level the density of states, per eV and atom and averaged over about 0.1 eV, is highest (1.30) at +1.30 eV. Within 1.5 eV of the Fermi level it is lowest (0.25) at +0.75 eV."]}, "run_times": {"this_property": ["Our DFT code, r²SCAN single point with density of states (8 atoms, 9×9×9 k-mesh, 17×17×17 k-mesh for the density of states): 24 s on 16 vCPUs (AMD EPYC)."]}}